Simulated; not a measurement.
{"formula": "CuNiMnSe3", "space_group": "P2_1/m", "property": "orbital make-up of the electronic states", "method": {"name": "r²SCAN+rVV10, with Löwdin's projections of the states", "program": "our DFT code", "known_error": "In our tests on 61 crystals, our DFT code and VASP agreed within 0.05 eV on a centre and 1 point on a share nine times in ten, but another choice of orbitals often changes a share by 10 to 60% of itself, and typically moves a centre by 0.1 eV, or by 0.3 for an early metal's d and 0.7 for a metal's p."}, "notes": ["Our DFT code projects the states on free atoms' orbitals, made orthogonal by Löwdin's method, and our own script averages over energy, so counts and shares are approximate.", "A shell's centre is the mean energy of the middle 80% of its filled states, over all its element's atoms, and its marks are the means around their 10% and 90% points. Its count includes its share of the bonds, so a formally empty shell has one too.", "Energies are from the Fermi level, and states are counted down to −12 eV, or −17 for Se 4p. A shell may have gaps between its marks, so its centre is a mean and needn't be a level. Weight in a distant band can pull a mark far out, and the centre too.", "Densities of states are of both spins, and are converged to about 5%, except beside narrow peaks and in dips. Those at the Fermi level are averaged over about 0.1 eV, so beside a steep edge they take in its tail.", "The rest of the states lies in shells that aren't named, such as most elements' outer s, or in no orbital, as between the atoms. Most metals' empty p shells aren't projected on, so their neighbours' counts and shares take in part of that weight.", "These states are calculated without spin–orbit coupling, which would split Se 4p.", "The remaining notes are on the crystal's structure and ground state.", "Without a U, r²SCAN+rVV10 can turn an insulating sulfide or selenide with moments into a metal, as r²SCAN did GaV₄S₈ in our tests, though most such metals had no gap in HSE06 either.", "r²SCAN+rVV10 can give a metal moments that are too large, or that the real one lacks, and can choose the wrong order."], "values": {"filled_shells": {"Cu 3d": {"electrons_per_atom": 9.6, "centre_eV": -2.8, "lower_mark_eV": -4.2, "upper_mark_eV": -1.2}, "Ni 3d": {"electrons_per_atom": 8.7, "centre_eV": -2.31, "lower_mark_eV": -4.4, "upper_mark_eV": -0.8}, "Mn 3d": {"electrons_per_atom": 5.5, "centre_eV": -3.12, "lower_mark_eV": -4.8, "upper_mark_eV": -1.1}, "Se 4p": {"electrons_per_atom": 4.6, "centre_eV": -3.46, "lower_mark_eV": -5.7, "upper_mark_eV": -0.7}}, "states_at_the_fermi_level_per_eV_per_atom": 0.45, "mean_states_per_eV_per_atom_in_ranges_from_the_fermi_level": {"−1.5 to 0 eV": 0.91, "−0.3 to 0 eV": 0.51, "0 to 0.3 eV": 0.44, "0 to 1.5 eV": 0.34}, "shares_at_the_fermi_level_percent": {"Se 4p": 51, "Ni 3d": 23, "Cu 3d": 11, "Mn 3d": 10, "the rest": 5}, "states_at_the_fermi_level_per_eV_per_atom_of_its_element": {"Cu 3d": 0.29, "Ni 3d": 0.63, "Mn 3d": 0.26, "Se 4p": 0.46}}, "structure": {"cell": {"a": 6.804, "b": 3.586, "c": 9.629, "beta": 102.07}, "sites": [["Cu", "2e", 0.0945, 0.25, 0.0827], ["Ni", "2e", 0.5561, 0.25, 0.424], ["Mn", "2e", 0.7216, 0.25, 0.7041], ["Se", "2e", 0.0771, 0.25, 0.8272], ["Se", "2e", 0.2267, 0.25, 0.4897], ["Se", "2e", 0.4533, 0.25, 0.1787]], "relaxed_in": "r²SCAN+rVV10", "starting_structure": "a calculated one from the Open Quantum Materials Database"}, "ground_state": {"method": "r²SCAN+rVV10", "program": "our DFT code", "energy_above_hull_meV_per_atom": 101, "magnetic_order": "ferrimagnetic"}, "notes_on_the_results": {"notes": ["Within 1.5 eV of the Fermi level the density of states, per eV and atom and averaged over about 0.1 eV, is highest (1.44) at −1.20 eV. Within 1.5 eV of the Fermi level it is lowest (0.21) at +1.35 eV."]}, "run_times": {"this_property": ["Our DFT code, r²SCAN+rVV10 single point with density of states (12 atoms, 240 k-points, 1,260-point k-mesh for the density of states, spin-polarised): 81 s on 16 vCPUs (AMD EPYC)."]}}